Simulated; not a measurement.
{"formula": "La5Pb3As", "space_group": "P6_3/mcm", "property": "orbital make-up of the electronic states", "method": {"name": "r²SCAN, with Löwdin's projections of the states", "program": "our DFT code", "known_error": "In our tests on 61 crystals, our DFT code and VASP agreed within 0.05 eV on a centre and 1 point on a share nine times in ten, but another choice of orbitals often changes a share by 10 to 60% of itself, and typically moves a centre by 0.1 eV, or by 0.3 for an early metal's d and 0.7 for a metal's p."}, "notes": ["Our DFT code projects the states on free atoms' orbitals, made orthogonal by Löwdin's method, and our own script averages over energy, so counts and shares are approximate.", "A shell's centre is the mean energy of the middle 80% of its filled states, over all its element's atoms, and its marks are the means around their 10% and 90% points. Its count includes its share of the bonds, so a formally empty shell has one too.", "Energies are from the Fermi level, and states are counted down to −12 eV, or −17 for La 5d, Pb 6s, Pb 6p, As 4s and As 4p. A shell may have gaps between its marks, so its centre is a mean and needn't be a level. Weight in a distant band can pull a mark far out, and the centre too.", "Densities of states are of both spins, and are converged to about 5%, except beside narrow peaks and in dips. Those at the Fermi level are averaged over about 0.1 eV, so beside a steep edge they take in its tail.", "The rest of the states lies in shells that aren't named, such as most elements' outer s, or in no orbital, as between the atoms. Most metals' empty p shells aren't projected on, so their neighbours' counts and shares take in part of that weight.", "The d shell of La is wide enough to take in part of the neighbours' states, so its weight in the filled states and at the Fermi level can be too high.", "The f shell of La is empty in the free atom, so its count is mixed in from other states, and its weight in the filled states and at the Fermi level depends much on the projection.", "These states are calculated without spin–orbit coupling, which would split Pb 6p."], "caution": "The crystal's structure or ground state is in some doubt; see the notes after the results.", "values": {"filled_shells": {"La 5d": {"electrons_per_atom": 1.9, "centre_eV": null, "lower_mark_eV": null, "upper_mark_eV": -0.4}, "La 4f": {"electrons_per_atom": 0.1, "centre_eV": -1.16, "lower_mark_eV": -3.7, "upper_mark_eV": -0.4}, "Pb 6s": {"electrons_per_atom": 1.5, "centre_eV": -8.16, "lower_mark_eV": -8.5, "upper_mark_eV": -7.6}, "Pb 6p": {"electrons_per_atom": 3.0, "centre_eV": -1.32, "lower_mark_eV": -2.5, "upper_mark_eV": -0.5}, "As 4s": {"electrons_per_atom": 1.4, "centre_eV": -10.23, "lower_mark_eV": -10.3, "upper_mark_eV": -10.0}, "As 4p": {"electrons_per_atom": 3.6, "centre_eV": -2.39, "lower_mark_eV": -3.2, "upper_mark_eV": -1.0}}, "states_at_the_fermi_level_per_eV_per_atom": 0.15, "mean_states_per_eV_per_atom_in_ranges_from_the_fermi_level": {"−1.5 to 0 eV": 0.86, "−0.3 to 0 eV": 0.17, "0 to 0.3 eV": 0.45, "0 to 1.5 eV": 0.86}, "shares_at_the_fermi_level_percent": {"La 5d": 76, "Pb 6p": 13, "La 4f": 5, "As 4p": 2, "Pb 6s": 1, "the rest": 4}, "states_at_the_fermi_level_per_eV_per_atom_of_its_element": {"La 5d": 0.2, "La 4f": 0.012, "Pb 6s": 0.003, "Pb 6p": 0.055, "As 4s": 0.001, "As 4p": 0.023}}, "structure": {"cell": {"a": 9.68, "c": 7.417}, "sites": [["La", "4d", "1/3", "2/3", 0], ["La", "6g", 0.2415, 0, 0.25], ["Pb", "6g", 0.5988, 0, 0.25], ["As", "2b", 0, 0, 0]], "relaxed_in": "r²SCAN", "starting_structure": "a calculated one from the Materials Project"}, "ground_state": {"method": "r²SCAN", "program": "our DFT code", "energy_above_hull_meV_per_atom": 16, "magnetic_order": "none"}, "notes_on_the_results": {"notes": ["Part of La 5d lies far down, among the s bands, which pull its lower mark down to −6.5 eV, and can pull its centre too, which comes out at −1.78 eV, so neither is given as a value.", "Within 1.5 eV of the Fermi level the density of states, per eV and atom and averaged over about 0.1 eV, is highest (1.96) at the upper end of that range. Within 1.5 eV of the Fermi level it is lowest (0.12) at −0.05 eV.", "The remaining notes are on the crystal's structure and ground state.", "The ground state's bands, in r²SCAN, touch or overlap only slightly, and that functional can close a real gap.", "Spin–orbit coupling takes the ground state's density of states at the Fermi level from 0.15 to 0.18 per eV per atom."]}, "run_times": {"this_property": ["Our DFT code, r²SCAN single point with density of states (18 atoms, 5×5×5 k-mesh, 576-point k-mesh for the density of states): 49 s on 16 vCPUs (AMD EPYC)."]}}